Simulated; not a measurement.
{"formula": "Ca3C3Br2", "space_group": "Cmcm", "property": "band gap", "method": {"name": "HSE06, without phonons or spin–orbit coupling, but for the values that name the coupling", "program": "dft", "known_error": "In our tests on 150 semiconductors to which it gave 1 to 4 eV, HSE06 missed the measured gap by 0.3 eV on average, and was up to about 1 eV too narrow in ionic ones."}, "notes": ["Coordinates of k are in the reciprocal axes of the conventional cell."], "structure": {"cell": {"a": 3.912, "b": 13.906, "c": 11.723}, "sites": [["Ca", "4c", 0, 0.1268, 0.25], ["Ca", "8f", 0, 0.3387, 0.0594], ["C", "4c", 0, 0.7424, 0.25], ["C", "8f", 0, 0.2665, 0.637], ["Br", "4a", 0, 0, 0], ["Br", "4c", 0, 0.4698, 0.25]], "relaxed_in": "r²SCAN", "starting_structure": "a calculated one, made by putting other elements into a structure from the Materials Project or the Crystallography Open Database and relaxing it with the learned potential PET-OMat"}, "values": {"band_gap_eV": 1.97, "gap_type": "indirect", "valence_top_at": "Γ", "conduction_bottom_at": "zone-boundary point k = (0, 1, 0)", "least_direct_gap_eV": 2.05, "least_direct_gap_at": "zone-boundary point k = (0, 1, 0)", "band_gap_with_spin_orbit_eV": 1.97}, "ground_state": {"method": "r²SCAN", "program": "dft", "energy_above_hull_meV_per_atom": 0, "band_gap_eV": 1.54, "magnetic_order": "none"}, "notes_on_the_results": {"notes": ["Spin–orbit coupling doesn't change the gap in r²SCAN on this structure, and so is taken not to change HSE06's."]}, "run_times": {"this_property": ["HSE06 single point with band energies (16 atoms, 48 k-points, bands at 2 k-points): 21 s on 16 vCPUs (AMD EPYC).", "r²SCAN+SOC single point with band energies (16 atoms, 40 k-points, with a search for the band edges over many further k-points): 9 s on 16 vCPUs (AMD EPYC).", "Together these used 8.0 vCPU-minutes.", "Of these, the runs added for a study of the band edges with spin–orbit coupling (methods run: r²SCAN+SOC) used 2.4 vCPU-minutes.", "A calculation may also rest on runs that weren't added for it."]}}